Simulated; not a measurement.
{"formula": "LaCo6Ge4", "space_group": "P-6m2", "property": "magnetic moments under pressure", "method": {"name": "r²SCAN, from cells of slightly less and more volume with the shape and atoms relaxed, at 0 K", "program": "dft", "known_error": "In our tests of r²SCAN on three strongly magnetic metals, the net moment's fall with pressure was within 12% of the measured one in two of them, but three times too small in YFe₂, and in 29 crystals whose d ln m/d ln V was 1 or more, another meta-GGA found no magnetic order in half, and typically differed by a factor of two in the rest."}, "notes": ["The remaining notes are on the crystal's structure and ground state.", "r²SCAN puts the magnetic metals Cr, Fe and Co too low in energy beside many of their compounds, so one that has been made can seem unstable, most of all where that element is among its competing phases.", "r²SCAN can give a metal moments that are too large, or that the real one lacks, and can choose the wrong order."], "caution": "The crystal's structure or ground state is in some doubt; see the notes after the results.", "structure": {"cell": {"a": 6.806, "c": 3.825}, "sites": [["La", "1a", 0, 0, 0], ["Co", "3j", 0.5377, 0.4623, 0], ["Co", "3k", 0.2105, 0.7895, 0.5], ["Ge", "1c", "1/3", "2/3", 0], ["Ge", "3k", 0.8026, 0.1974, 0.5]], "relaxed_in": "r²SCAN", "starting_structure": "a guess, made by putting other elements into another crystal's structure, and relaxing or resizing it with learned potentials"}, "values": {"log_moment_slope_with_log_volume": 4.16, "hydrostatic_bulk_modulus_GPa": 117}, "ground_state": {"method": "r²SCAN", "program": "dft", "energy_above_hull_meV_per_atom": 81, "magnetic_order": "antiferromagnetic"}, "notes_on_the_results": {"notes": ["With 2% less and more volume (steps of 0.02 in ln V), and the shape and atoms relaxed, in the same magnetic order, the pressure changes by +2.52 and −2.18 GPa, which is a bulk modulus of 117 GPa. Each 1% of volume changes a by 0.25% and c by 0.50%.", "The integral of the spin density's size, which is 0.71 μB per atom, changes by −8.53% when squeezed and by +8.13% when stretched, so d ln m/d ln V is 4.16.", "The remaining notes are on the crystal's structure and ground state.", "A non-collinear magnetic order, of which none was calculated, is likely to be lower.", "In its magnetic order, a distortion strains the crystal by up to 0.3% and shifts atoms by up to 0.02 Å, which is averaged out in the structure that is given."]}, "run_times": {"this_property": ["r²SCAN relaxation in a fixed cell, 9 runs (22 atoms, 300 k-points, spin-polarised): from 90 s (3 steps) to 3.2 min (4 steps) on 16 vCPUs (AMD EPYC), summing to 21 min."]}}